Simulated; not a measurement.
{"formula": "Sn3O4", "space_group": "P2_1/c", "property": "Seebeck coefficient against doping and temperature", "of": {"carriers": "electrons"}, "method": {"name": "Boltzmann equation at a constant relaxation time, on HSE06's bands with spin–orbit coupling, as our own script fitted them to its levels and r²SCAN's", "program": "The DFT code and BoltzTraP2 26.3.1", "known_error": "In our only tests with gaps over 1 eV in r²SCAN, on three oxides and TiCoSb, whose gaps reach 2.2 eV, it fell short of all 14 measured coefficients, typically by a third."}, "notes": ["BoltzTraP2 interpolated the bands from 507 k-points that symmetry leaves distinct, and misses further points near the edges by about 1 meV.", "Each mass is that of one parabolic band with as many electrons and the same conductivity or Seebeck coefficient.", "The values without an axis are for grains of all orientations side by side. In so low a symmetry the axes are the conductivity's principal ones, which are found anew at each doping and temperature.", "While one sign of carrier conducts, the coefficient depends on how the relaxation time changes with energy, and not on its length. The second set of values has scattering in proportion to the density of states, which in doped crystals missed measurements by more, nearly always falling short, and sometimes had the wrong sign.", "The highest power factor is sought among the dopings of 10¹⁷ to 10²¹ per cm³ that give the coefficient the carriers' own sign, and leave the Fermi level within 0.5 eV of the gap.", "Doping only moves the Fermi level in the static crystal's bands, which is crude at 10²¹ per cm³. Phonon drag and polarons are left out, and whether the crystal can be so doped or so heated isn't calculated.", "The remaining notes are on the crystal's structure and ground state.", "The gap in r²SCAN+rVV10 is typically 20 to 30% too narrow, by our tests."], "structure": {"cell": {"a": 8.142, "b": 4.843, "c": 5.751, "beta": 94.85}, "sites": [["Sn", "2a", 0, 0, 0], ["Sn", "4e", 0.3263, 0.0018, 0.7091], ["O", "4e", 0.0966, 0.1976, 0.7246], ["O", "4e", 0.2313, 0.6803, 0.5027]], "relaxed_in": "r²SCAN+rVV10", "starting_structure": "a calculated one from the Materials Cloud three-dimensional crystals database, as copied in the data set Massive Atomic Diversity"}, "values": {"net_doping_per_cm3": [1e+18, 1e+19, 1e+20, 1e+21], "seebeck_coefficient_microvolt_per_K": {"300 K": [-493, -297, -120, -25], "600 K": [-577, -380, -189, -50], "900 K": [-626, -428, -235, -76]}, "seebeck_coefficient_with_scattering_by_density_of_states_microvolt_per_K": {"300 K": [-446, -253, -92, -22], "600 K": [-536, -339, -153, -30], "900 K": [-584, -386, -194, -39]}, "seebeck_coefficient_by_axis_microvolt_per_K": {"best conducting": {"300 K": [-498, -302, -123, -29], "600 K": [-582, -385, -194, -52], "900 K": [-632, -434, -240, -72]}, "second": {"300 K": [-494, -298, -117, -32], "600 K": [-566, -368, -174, -67], "900 K": [-603, -405, -208, -108]}, "third": {"300 K": [-474, -278, -105, 14], "600 K": [-564, -366, -182, -7], "900 K": [-626, -428, -239, -52]}}, "conductivity_over_relaxation_time_1e18_per_ohm_m_s": {"300 K": [0.051, 0.51, 4.9, 40], "600 K": [0.049, 0.48, 4.7, 39], "900 K": [0.046, 0.46, 4.5, 38]}, "conductivity_over_relaxation_time_by_axis_1e18_per_ohm_m_s": {"best conducting": {"300 K": [0.1, 1.0, 10, 93], "600 K": [0.1, 1.0, 9.9, 90], "900 K": [0.097, 0.97, 9.6, 85]}, "second": {"300 K": [0.027, 0.26, 2.6, 17], "600 K": [0.024, 0.24, 2.3, 17], "900 K": [0.021, 0.21, 2.0, 17]}, "third": {"300 K": [0.026, 0.25, 2.1, 11], "600 K": [0.021, 0.21, 1.9, 10], "900 K": [0.019, 0.19, 1.8, 10]}}, "fermi_level_above_the_conduction_band_bottom_eV": {"300 K": [-0.08, -0.02, 0.07, 0.35], "600 K": [-0.22, -0.1, 0.04, 0.34], "900 K": [-0.38, -0.2, 0.0, 0.33]}, "conductivity_mass_in_electron_masses": {"300 K": [0.55, 0.55, 0.57, 0.7], "600 K": [0.58, 0.58, 0.6, 0.72], "900 K": [0.61, 0.61, 0.63, 0.75]}, "seebeck_mass_in_electron_masses": {"300 K": [1.0, 1.0, 0.97, 0.85], "600 K": [0.96, 0.96, 0.94, 0.84], "900 K": [0.93, 0.93, 0.93, 0.87]}, "highest_power_factor_over_relaxation_time_1e10_W_per_m_K2_s": {"300 K": 7.3, "600 K": 18, "900 K": 29}, "doping_at_that_power_factor_per_cm3": {"300 K": 7e+19, "600 K": 2e+20, "900 K": 3e+20}, "seebeck_coefficient_at_that_power_factor_microvolt_per_K": {"300 K": -149, "600 K": -149, "900 K": -152}, "gap_of_these_bands_eV": 2.48}, "ground_state": {"method": "r²SCAN+rVV10", "program": "dft", "energy_above_hull_meV_per_atom": 25, "magnetic_order": "none"}, "notes_on_the_results": {"notes": ["The bands are r²SCAN's, corrected by a fit to HSE06's own levels at 38 k-points. Near the edges the fit misses a point that is left out of it by about 3 meV, on average.", "The bands have a gap of 2.48 eV, against a gap of 2.11 eV in r²SCAN with spin–orbit coupling.", "Within 0.3 eV of their bottom, the conduction bands have minima at a point near k = (0.5, 0.12, 0) (2 valleys). Here k is in the reciprocal axes of the conventional cell. Valleys with a barrier of under 15 meV between them count as one."]}, "run_times": {"this_property": ["r²SCAN single point, 2 runs (14 atoms): 11 s (48 k-points) and 17 s (160 k-points) on 4 vCPUs.", "r²SCAN single point with band energies (14 atoms, 48 k-points, bands at 97 k-points): 17 s on 16 vCPUs (Intel Xeon).", "r²SCAN single point with band energies, 2 runs (14 atoms, 48 k-points): 12 s (bands at 10 k-points) and 21 s (bands at 24 k-points) on 4 vCPUs.", "r²SCAN+SOC single point with band energies, 9 runs (14 atoms, 48 k-points): from 20 s (bands at 8 k-points) to 2.1 min (bands at 79 k-points) on 16 vCPUs, summing to 11 min.", "Gaussian-process model of a hybrid's correction to the bands, 3 runs: 1 to 2 s each on 4 vCPUs (AMD EPYC), summing to 4 s.", "HSE06+SOC single point with band energies, 2 runs (14 atoms, 18 k-points, light settings): 9.5 min (bands at 18 k-points) and 17 min (bands at 12 k-points) on 16 vCPUs (AMD EPYC).", "BoltzTraP2, band interpolation and Boltzmann transport (14 atoms, 6 bands, 507 irreducible k-points): 6 s on 4 vCPUs (AMD EPYC).", "BoltzTraP2, band interpolation and search for valleys (14 atoms, 6 bands, 507 irreducible k-points): 4 s on 4 vCPUs (AMD EPYC).", "Together these used 10 vCPU-hours."]}}